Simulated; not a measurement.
{"formula": "BaZnAl2", "space_group": "R-3m", "property": "plasma frequency and Fermi velocity", "method": {"name": "r²SCAN", "program": "The DFT code and BoltzTraP2 26.3.1", "known_error": "In our tests on 28 metals, its plasma frequencies missed the measured ones by 13% in the median and were mostly too high, most of all in the magnets Fe and FeSn, at 1.7 and 2.6 times the measured."}, "notes": ["BoltzTraP2 interpolated the bands from 1513 irreducible k-points. The sums over the Fermi surface are at 300 K, without spin–orbit coupling. The plasma frequency is Drude's, unscreened. All electrons are taken to have one mean free path λ, which isn't calculated. Correlations that make electrons heavier are left out."], "structure": {"cell": {"a": 4.354, "c": 19.134}, "sites": [["Ba", "3a", 0, 0, 0], ["Zn", "3b", 0, 0, 0.5], ["Al", "6c", 0, 0, 0.2034]], "relaxed_in": "r²SCAN", "starting_structure": "a calculated one from the Alexandria database"}, "values": {"plasma_frequency_eV": 4.16, "rms_fermi_velocity_1e5_m_per_s": 5.44, "resistivity_times_mean_free_path_1e-16_ohm_m2": 17.5, "lowest_plasma_frequency_eV": 3.42, "highest_plasma_frequency_eV": 4.48, "resistivity_times_mean_free_path_along_best_axis_1e-16_ohm_m2": 15.9, "resistivity_times_mean_free_path_along_worst_axis_1e-16_ohm_m2": 21.6}, "ground_state": {"method": "r²SCAN", "program": "dft", "energy_above_hull_meV_per_atom": 85, "magnetic_order": "none"}, "notes_on_the_results": {"notes": ["The plasma frequency is 4.48 eV in the ab plane and 3.42 along c, with a root mean square of 4.16. On their own k-mesh, these sums have 0.59 states per eV and atom at the Fermi level.", "The resistivity times λ is 15.9 × 10⁻¹⁶ Ω m² in the ab plane and 21.6 along c, with a harmonic mean of 17.5."]}, "run_times": {"this_property": ["r²SCAN single point with band energies, 5 runs (4 atoms, 500 k-points): from 9 s (bands at 213 k-points) to 15 s (bands at 320 k-points) on 4 vCPUs (AMD EPYC), summing to 61 s.", "r²SCAN single point with band energies, 2 runs (4 atoms, 500 k-points): 6 s (bands at 517 k-points) and 12 s (bands at 1,513 k-points) on 16 vCPUs (AMD EPYC).", "BoltzTraP2, band interpolation and Boltzmann transport, 4 runs (4 atoms, 4 bands): from 9 s (98 irreducible k-points) to 27 s (1,513 irreducible k-points) on 4 vCPUs (AMD EPYC), summing to 60 s.", "Together these used 13 vCPU-minutes."]}}